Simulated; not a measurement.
{"formula": "TiCoNiIn", "space_group": "F-43m", "property": "magnetocrystalline anisotropy and orbital moments", "method": {"name": "r²SCAN with spin–orbit coupling, by second variation with a local stand-in for r²SCAN's exchange–correlation kernel in the spins' response", "program": "dft", "known_error": "We haven't tested its orbital moments against measurements."}, "notes": ["Orbital moments are means over a site's atoms, within atomic spheres, in second variation, and positive where parallel to the atom's spin.", "The finest k-mesh has 729 points, with 44 empty bands and a smearing of 0.1 eV.", "The remaining notes are on the crystal's structure and ground state.", "r²SCAN puts the magnetic metals Cr, Fe and Co too low in energy beside many of their compounds, so one that has been made can seem unstable, most of all where that element is among its competing phases.", "r²SCAN can give a metal moments that are too large, or that the real one lacks, and can choose the wrong order."], "structure": {"cell": {"a": 6.091}, "sites": [["Ti", "4a", 0, 0, 0], ["Co", "4c", 0.25, 0.25, 0.25], ["Ni", "4d", 0.75, 0.75, 0.75], ["In", "4b", 0.5, 0.5, 0.5]], "relaxed_in": "r²SCAN", "starting_structure": "a calculated one from the Open Quantum Materials Database"}, "values": {"anisotropy_constant_MJ_per_m3": null, "spin_magnetisation_T": 0.41, "orbital_moments_μB": {"spins along a": {"Co": 0.048, "Ni": 0.026}}}, "ground_state": {"method": "r²SCAN", "program": "dft", "energy_above_hull_meV_per_atom": 10, "magnetic_order": "ferromagnetic"}, "notes_on_the_results": {"notes": ["Spin–orbit coupling is added to the collinear state by second variation. In r²SCAN the spin moments within atomic spheres are Co 1.54, Ni 0.54 μB.", "The crystal and its order are cubic, so to second order in the coupling no direction is favoured. The fourth-order constant that is left isn't calculated. In a metal it is usually some hundredths of a MJ/m³, but can be much more where an atom has a large orbital moment."]}, "run_times": {"this_property": ["r²SCAN single point with force-theorem magnetic anisotropy (4 atoms, 9×9×9 k-mesh, spin-polarised): 16 s on 4 vCPUs (AMD EPYC)."]}}